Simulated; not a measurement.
{"formula": "PtZn2", "space_group": "Pnma", "property": "orbital make-up of the electronic states", "method": {"name": "r²SCAN, with Löwdin's projections of the states", "program": "our DFT code", "known_error": "In our tests on 61 crystals, our DFT code and VASP agreed within 0.05 eV on a centre and 1 point on a share nine times in ten, but another choice of orbitals often changes a share by 10 to 60% of itself, and typically moves a centre by 0.1 eV, or by 0.3 for an early metal's d and 0.7 for a metal's p."}, "notes": ["Our DFT code projects the states on free atoms' orbitals, made orthogonal by Löwdin's method, and our own script averages over energy, so counts and shares are approximate.", "A shell's centre is the mean energy of the middle 80% of its filled states, over all its element's atoms, and its marks are the means around their 10% and 90% points. Its count includes its share of the bonds, so a formally empty shell has one too.", "In our tests against measurement (in arXiv:1505.05245 and arXiv:2007.11150), r²SCAN put the d states of Zn and Cd 1.6 to 3.2 eV too high.", "Energies are from the Fermi level, and states are counted down to −12 eV, or −17 for Zn 3d. A shell may have gaps between its marks, so its centre is a mean and needn't be a level. Weight in a distant band can pull a mark far out, and the centre too.", "Densities of states are of both spins, and are converged to about 5%, except beside narrow peaks and in dips. Those at the Fermi level are averaged over about 0.1 eV, so beside a steep edge they take in its tail.", "These states are calculated without spin–orbit coupling, which would split Pt 5d."], "caution": "Some of these results are doubtful; see the notes after them.", "structure": {"cell": {"a": 4.958, "b": 4.257, "c": 8.067}, "sites": [["Pt", "4c", 0.173, 0.25, 0.1463], ["Zn", "4c", 0.1304, 0.25, 0.8159], ["Zn", "4c", 0.1634, 0.25, 0.4761]], "relaxed_in": "r²SCAN", "starting_structure": "a calculated one from the Open Quantum Materials Database"}, "values": {"filled_shells": {"Pt 5d": {"electrons_per_atom": 9.4, "centre_eV": -3.67, "lower_mark_eV": -6.3, "upper_mark_eV": -2.0}, "Zn 3d": {"electrons_per_atom": 10.0, "centre_eV": -7.72, "lower_mark_eV": -8.3, "upper_mark_eV": -6.9}}, "states_at_the_fermi_level_per_eV_per_atom": 0.22, "mean_states_per_eV_per_atom_in_ranges_from_the_fermi_level": {"−1.5 to 0 eV": 0.27, "−0.3 to 0 eV": 0.23, "0 to 0.3 eV": 0.24, "0 to 1.5 eV": 0.29}, "shares_at_the_fermi_level_percent": {"Pt 5d": 25, "Zn 3d": 2, "the rest": 73}, "states_at_the_fermi_level_per_eV_per_atom_of_its_element": {"Pt 5d": 0.17, "Zn 3d": 0.006}}, "ground_state": {"method": "r²SCAN", "program": "our DFT code", "energy_above_hull_meV_per_atom": 13, "magnetic_order": "none"}, "notes_on_the_results": {"notes": ["Within 1.5 eV of the Fermi level the density of states, per eV and atom and averaged over about 0.1 eV, is highest (0.37) at the lower end of that range. Within 1.5 eV of the Fermi level it is lowest (0.22) at the Fermi level.", "The rest of the states lies in shells that aren't named, such as most elements' outer s, or in no orbital, as between the atoms. At the Fermi level it is so large that the named shells are a poor description. Most metals' empty p shells aren't projected on, so their neighbours' counts and shares take in part of that weight.", "The remaining notes are on the crystal's structure and ground state.", "Another structure of this formula, one from Alexandria in space group Cmcm, lies 13 meV per atom below the crystal."]}, "run_times": {"this_property": ["Our DFT code, r²SCAN single point with density of states (12 atoms, 280 k-points, 1,664-point k-mesh for the density of states): 35 s on 16 vCPUs (Intel Xeon)."]}}